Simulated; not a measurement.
{"formula": "MnHfV2O6", "space_group": "P1", "property": "orbital make-up of the electronic states", "method": {"name": "r²SCAN+U (U = 1.7 eV on Mn and 1 eV on V), with Löwdin's projections of the states", "program": "our DFT code", "known_error": "In our tests on eleven compounds of Cr to Ni, VASP's U, which acts on other orbitals than our DFT code's, gave the d states 1 to 9 points more of the valence edge, in one made the lowest empty state another band's, and moved the d states' centre up by up to 0.4 eV and the anion's p down by up to 0.6 in the five where those were compared, while another choice of orbitals often changes a share by 10 to 60% of itself."}, "notes": ["Our DFT code projects the states on free atoms' orbitals, made orthogonal by Löwdin's method, and our own script averages over energy, so counts and shares are approximate.", "A shell's centre is the mean energy of the middle 80% of its filled states, over all its element's atoms, and its marks are the means around their 10% and 90% points. Its count includes its share of the bonds, so a formally empty shell has one too.", "What a shell has below the lowest energy that is counted, as in the 2s bands of N, O and F, is left out, so its count can be short.", "Energies are from the valence-band top, and states are counted down to −12 eV. A shell may have gaps between its marks, so its centre is a mean and needn't be a level. Weight in a distant band can pull a mark far out, and the centre too.", "The U lowers the filled states of the shell that it acts on and raises the empty ones, so these figures depend on its size.", "The shares of the highest filled and the lowest empty state are means over any states that are degenerate with them. Those within 0.3 eV can differ, since a flatter band nearby can outweigh that state.", "The rest of the states lies in shells that aren't named, such as most elements' outer s, or in no orbital, as between the atoms. Most metals' empty p shells aren't projected on, so their neighbours' counts and shares take in part of that weight.", "These states are calculated without spin–orbit coupling, which would split Hf 5d.", "The remaining notes are on the crystal's structure and ground state.", "In our tests on oxides, the gap in r²SCAN with a U missed measured ones by 0.5 eV on average, and was about as often too wide as too narrow.", "r²SCAN+U can choose the wrong magnetic order, or give one to a crystal that really has none."], "caution": "The crystal's structure or ground state is in some doubt; see the notes after the results.", "values": {"filled_shells": {"Mn 3d": {"electrons_per_atom": 5.2, "centre_eV": -2.93, "lower_mark_eV": -5.5, "upper_mark_eV": -1.0}, "Hf 5d": {"electrons_per_atom": 1.7, "centre_eV": -5.31, "lower_mark_eV": -6.6, "upper_mark_eV": -2.7}, "V 3d": {"electrons_per_atom": 3.1, "centre_eV": -2.5, "lower_mark_eV": -6.0, "upper_mark_eV": -0.2}, "O 2p": {"electrons_per_atom": 5.0, "centre_eV": -4.43, "lower_mark_eV": -6.3, "upper_mark_eV": -2.4}}, "shares_within_0.3_eV_of_the_valence_band_top_percent": {"V 3d": 76, "O 2p": 21, "Hf 5d": 1, "Mn 3d": 1, "the rest": 2}, "shares_within_0.3_eV_of_the_conduction_band_bottom_percent": {"V 3d": 83, "O 2p": 11, "Hf 5d": 3, "Mn 3d": 1, "the rest": 2}, "shares_of_the_highest_filled_state_percent": {"V 3d": 73, "O 2p": 22, "Hf 5d": 1, "Mn 3d": 1, "the rest": 2}, "shares_of_the_lowest_empty_state_percent": {"V 3d": 82, "O 2p": 10, "Hf 5d": 5, "Mn 3d": 1, "the rest": 2}, "other_spins_edge_below_the_valence_band_top_eV": 0.77, "other_spins_edge_above_the_conduction_band_bottom_eV": 1.08, "top_and_bottom_have_opposite_spins": false}, "structure": {"cell": {"a": 5.21, "b": 5.227, "c": 5.527, "alpha": 89.37, "beta": 117.92, "gamma": 119.78}, "sites": [["Mn", "1a", 0, 0, 0], ["Hf", "1a", 0.9949, 0.4933, 0.4792], ["V", "1a", 0.5768, 0.2874, 0.859], ["V", "1a", 0.5778, 0.7906, 0.3597], ["O", "1a", 0.0712, 0.4104, 0.1486], ["O", "1a", 0.0904, 0.18, 0.646], ["O", "1a", 0.4666, 0.8913, 0.6401], ["O", "1a", 0.495, 0.0734, 0.1541], ["O", "1a", 0.7406, 0.6648, 0.1589], ["O", "1a", 0.742, 0.5577, 0.6405]], "relaxed_in": "r²SCAN+U (U = 1.7 eV on Mn and 1 eV on V)", "starting_structure": "a calculated one from the Alexandria database"}, "ground_state": {"method": "r²SCAN+U", "program": "our DFT code", "energy_above_hull_meV_per_atom": 80, "magnetic_order": "ferrimagnetic"}, "notes_on_the_results": {"notes": ["The remaining notes are on the crystal's structure and ground state.", "The electrons with a U may settle in several states, and this is the lowest that a search found in this cell."]}, "run_times": {"this_property": ["Our DFT code, r²SCAN+U single point with density of states (10 atoms, 252 k-points, 2,340-point k-mesh for the density of states, spin-polarised): 3.1 min on 16 vCPUs (AMD EPYC)."]}}